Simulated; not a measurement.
{"formula": "Na2PbSnF6", "space_group": "R3", "property": "Bader charges", "method": {"name": "r²SCAN, with Bader's analysis of the density", "program": "our DFT code", "known_error": "In our tests on over 100 crystals, our DFT code's and VASP's mean charges of an element differed by 0.01 e in the median, and by about 0.3 e at most, in perchlorates, where our DFT code's match a calculation with all the electrons."}, "notes": ["A Bader charge is not an oxidation state: in a salt it's usually smaller, and in an alloy it also counts how the atoms share the space.", "Our own script averages the atoms' charges, and gives any maximum of the density on a bond between two like atoms of a non-metal or metalloid to those atoms.", "The values leave out spin–orbit coupling.", "The remaining notes are on the crystal's structure and ground state.", "Without spin–orbit coupling, the gap in r²SCAN of a halide of Tl or Pb is typically about 10% too narrow.", "With spin–orbit coupling a gap in r²SCAN is usually too narrow, so it needn't be nearer the real one than the gap without."], "structure": {"cell": {"a": 6.195, "c": 14.312}, "sites": [["Na", "3a", 0, 0, 0], ["Na", "3a", 0, 0, 0.5007], ["Pb", "3a", 0, 0, 0.2246], ["Sn", "3a", 0, 0, 0.725], ["F", "9b", 0.0424, 0.2719, 0.6231], ["F", "9b", 0.0415, 0.6047, 0.78]], "relaxed_in": "r²SCAN", "starting_structure": "a calculated one from the Alexandria database"}, "values": {"mean_charges_e": {"Na": 0.9, "Pb": 1.55, "Sn": 1.59, "F": -0.82}, "mean_basin_volumes_Å3": {"Na": 8.2, "Pb": 24.3, "Sn": 23.4, "F": 15.8}}, "ground_state": {"method": "r²SCAN", "program": "our DFT code", "energy_above_hull_meV_per_atom": 36, "magnetic_order": "none"}, "run_times": {"this_property": ["Our DFT code, r²SCAN single point with Bader charges (10 atoms, 7×7×7 k-mesh): 36 s on 4 vCPUs (Intel Xeon)."]}}